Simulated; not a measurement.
{"material": "amorphous SiO₂/largely crystalline HfO₂ with an oxide layer of 50% Al and 50% Na", "family": "dipole layers between amorphous silica and largely crystalline hafnia", "design": {"dopant": "Na", "codopant": "Al", "share": 50}, "added_cations_1e14_per_cm2": {"Al": 3.63, "Na": 3.63}, "method": "Learned potentials made this structure. NEP89 quenched the two films, and PET-MAD relaxed them, and then, with every mass set to 25 u, melted the middle of the stack at 5000 K, held it at 3200 K for 4.5 ps, cooled it to 1400 K in 9 ps and then to 100 K, and relaxed it. r²SCAN at 500 eV (PAW, Γ point, dipole correction) then relaxed it for up to 12 steps, towards 0.12 eV/Å. Atoms tagged 0 stayed where the potentials put them, and those tagged 2 moved as one body. The undoped stacks' and crystalline oxides' values were calculated beforehand in the DFT code, with the same PAW files. A threshold shift is the vacuum step of a blank, which is the same stack with a layer of HfO₂, less this stack's.", "check_against_measurements": "This method missed its check: for six elements, differences between mean shifts were 0.32 V off, where 0.25 was allowed and predicting no change gives 0.44. That supports a large change's direction, and not its size. The other quantities are unchecked. Measured with Al alone, in other stacks: +40 mV for each 10¹⁴/cm² (Suarez-Segovia et al., IEEE Electron Device Letters), and +0.12 V for 0.56 nm of its oxide (Zheng et al., IEEE Transactions on Electron Devices, 2022). No measured shift was compared for Na.", "limits": "There is no silicon channel, gate metal or fixed charge, and the layer was put at the interface by hand. The potentials have no explicit long-range electrostatics. PET-MAD's energies favour large dipoles more than r²SCAN's do, so it probably exaggerates differences between layers. The slab's free faces can set its gap. The melt's height is fixed by an assumed volume for each oxide, which the added thickness mostly repeats.", "note": "This is one small glass. Its step scatters from glass to glass by 0.6 to 1.2 V, depending on the layer, so only the mean of many is a prediction. A state's shares are as the DFT code divides it among the atoms, and another division would give other shares.", "zero_of_the_shifts": "The blank only adds HfO₂ to HfO₂, which should shift nothing, yet its vacuum step lies 0.26 ± 0.05 V from that of the stack with no layer, for an unknown cause. So the zero of these shifts is unsure by about that much, and those from the blank were mostly more negative than the measured ones.", "threshold_shift_of_all_cells_V": {"mean": -0.811, "standard_error": 0.077, "cells": 125, "mean_from_the_stack_with_no_layer": -0.545}, "r2SCAN": {"vacuum_step_hafnia_less_silica_eV": -0.961, "slab_gap_eV": 4.063, "highest_filled_state_shares": {"Si": 0.04, "O": 0.94, "Hf": 0.0, "Al": 0.0, "Na": 0.02}, "lowest_empty_state_shares": {"Si": 0.0, "O": 0.4, "Hf": 0.6, "Al": 0.0, "Na": 0.0}, "threshold_shift_V": -0.458, "largest_force_left_eV_per_angstrom": 0.11, "dopants": {"Al": {"effective_coordination_number": 4.27, "oxygen_bond_angstrom": 1.803, "share_of_its_oxygens_on_Si": 0.33, "share_of_its_oxygens_on_Hf": 0.6}, "Na": {"effective_coordination_number": 4.58, "oxygen_bond_angstrom": 2.439, "share_of_its_oxygens_on_Si": 0.69, "share_of_its_oxygens_on_Hf": 0.25}}, "Si_O_Si_bridges": 44, "oxygens_on_one_Si": 8, "O_O_bonds": 0}, "structure_from_the_learned_potentials": {"cell_angstrom": [10.5, 10.5, 28.0], "elements": "Si O O Si Si Si Si O O Si Si O Si O O O O O O Si O O Si O O O O Si O Si O Si O O O O O O Si O O O Si O Si O Si Si O Si O Si Si O O Si O O O O O O O Si O Si O O O O O O O O O Hf Hf Hf O O O Hf O Hf O Hf O Hf Hf Hf O O O Hf O O Hf Hf O O Hf Hf O O O Hf O O Hf O O Hf O O O O O Hf Hf O O Hf O O Hf O O Hf Hf O O O O O O O O O O O Hf O O O O Al Al Al Al O O Na O O O Na Na O Na O", "tags": "0001100000110101011101100110010111110111010011111000110111100100101010101212122222122221221121121121212111221112112121221122122221112112112111221111111111111111", "positions_angstrom": [[0.76, 0.581, 5.769], [4.452, 4.374, 7.935], [8.65, 3.185, 6.658], [4.16, 2.52, 10.838], [9.617, 4.472, 10.464], [4.683, 7.5, 6.468], [5.706, 1.906, 5.861], [0.191, 9.733, 6.475], [2.17, 0.05, 5.116], [8.631, 1.666, 6.069], [6.04, 7.002, 10.315], [4.464, 7.3, 10.126], [9.533, 9.768, 7.618], [9.938, 3.886, 13.529], [4.379, 6.017, 5.855], [10.338, 3.127, 11.035], [1.183, 1.844, 6.694], [1.444, 0.158, 10.882], [8.067, 4.27, 10.976], [7.5, 0.877, 13.349], [5.341, 3.475, 5.596], [5.599, 10.251, 9.514], [6.602, 4.283, 11.757], [3.704, 10.429, 7.371], [3.813, 7.754, 7.824], [4.438, 9.331, 11.906], [10.477, 5.776, 10.883], [9.352, 4.511, 7.262], [2.787, 3.875, 5.958], [10.182, 5.329, 14.275], [4.206, 8.718, 5.478], [10.081, 2.591, 12.557], [10.242, 9.897, 9.066], [6.534, 4.333, 13.317], [0.838, 1.671, 12.957], [6.537, 1.623, 14.364], [7.197, 1.58, 5.318], [6.665, 8.321, 11.014], [3.161, 4.428, 9.005], [5.989, 5.709, 11.253], [8.646, 0.603, 7.311], [3.514, 3.974, 10.504], [1.56, 3.396, 6.905], [2.054, 3.38, 8.451], [3.141, 7.384, 9.221], [2.143, 6.938, 16.883], [0.616, 6.984, 11.837], [2.018, 0.727, 12.313], [2.01, 8.502, 9.464], [7.62, 7.162, 7.617], [9.89, 1.242, 5.075], [4.726, 0.668, 8.401], [5.779, 9.696, 11.142], [3.33, 1.75, 12.013], [8.622, 8.436, 7.614], [0.81, 9.348, 10.179], [7.012, 6.713, 9.045], [3.998, 1.653, 9.473], [5.736, 2.944, 11.16], [9.582, 4.357, 8.858], [0.354, 4.46, 6.626], [10.495, 8.36, 11.181], [4.675, 0.869, 5.141], [4.265, 4.461, 6.31], [8.611, 1.882, 12.552], [3.661, 10.243, 5.746], [2.499, 5.901, 9.076], [8.454, 5.859, 7.033], [2.19, 7.305, 11.985], [5.608, 1.663, 7.478], [6.748, 0.246, 11.958], [6.298, 7.531, 6.73], [4.823, 5.087, 19.087], [6.578, 1.553, 22.922], [7.259, 6.517, 17.202], [5.14, 1.552, 21.396], [6.087, 1.537, 17.606], [10.396, 5.047, 21.392], [6.252, 10.3, 21.11], [9.023, 5.046, 22.86], [3.727, 6.807, 20.917], [10.39, 1.551, 21.393], [9.896, 0.09, 17.08], [5.138, 8.553, 21.402], [3.725, 10.305, 20.914], [7.726, 10.3, 22.494], [8.985, 3.291, 20.909], [3.436, 6.908, 18.798], [7.728, 6.799, 22.495], [7.729, 3.296, 22.492], [2.296, 8.522, 18.975], [7.493, 4.938, 19.111], [3.767, 8.557, 22.874], [0.8, 4.934, 17.391], [7.557, 1.549, 19.036], [8.978, 6.801, 20.91], [3.465, 10.241, 18.781], [8.733, 10.33, 18.784], [1.326, 8.552, 22.921], [10.08, 4.986, 19.264], [2.476, 6.801, 22.499], [8.655, 3.309, 18.791], [6.261, 3.3, 21.101], [10.158, 8.694, 19.086], [9.874, 6.568, 17.348], [3.403, 3.288, 18.755], [1.012, 3.299, 21.101], [6.584, 5.047, 22.922], [0.859, 1.553, 17.667], [7.427, 10.454, 17.062], [10.012, 3.244, 17.293], [2.477, 3.299, 22.496], [7.218, 3.307, 17.139], [2.325, 5.131, 18.804], [1.005, 6.801, 21.108], [7.619, 8.533, 18.832], [1.003, 10.302, 21.108], [8.577, 6.599, 18.892], [2.473, 10.302, 22.498], [9.019, 8.551, 22.865], [4.877, 8.57, 19.297], [6.192, 8.638, 17.39], [3.768, 1.552, 22.871], [3.734, 3.298, 20.913], [5.926, 4.906, 17.376], [6.253, 6.802, 21.111], [1.332, 5.049, 22.922], [10.39, 8.552, 21.394], [5.145, 5.049, 21.398], [0.048, 6.552, 13.286], [4.882, 1.515, 19.266], [7.36, 8.392, 15.684], [8.975, 10.302, 20.908], [4.735, 3.068, 17.259], [2.347, 1.509, 19.077], [6.579, 8.55, 22.925], [2.002, 3.186, 17.227], [0.804, 5.092, 15.394], [1.326, 1.555, 22.923], [10.117, 1.506, 19.272], [0.777, 8.597, 17.359], [3.787, 7.622, 14.307], [3.772, 5.05, 22.867], [9.019, 1.546, 22.867], [4.722, 5.282, 15.77], [3.651, 6.728, 15.76], [3.194, 8.511, 12.908], [8.627, 7.095, 15.989], [8.618, 9.788, 15.719], [8.505, 10.402, 14.134], [8.742, 5.728, 14.924], [7.916, 3.472, 14.844], [1.933, 10.294, 17.231], [9.858, 8.46, 15.836], [4.636, 7.319, 17.168], [7.738, 1.695, 10.329], [5.973, 6.492, 13.823], [4.893, 10.302, 17.299], [4.87, 3.174, 14.439], [2.314, 10.006, 13.287]]}, "structure_after_r2SCAN": {"cell_angstrom": [10.5, 10.5, 28.0], "elements": "Si O O Si Si Si Si O O Si Si O Si O O O O O O Si O O Si O O O O Si O Si O Si O O O O O O Si O O O Si O Si O Si Si O Si O Si Si O O Si O O O O O O O Si O Si O O O O O O O O O Hf Hf Hf O O O Hf O Hf O Hf O Hf Hf Hf O O O Hf O O Hf Hf O O Hf Hf O O O Hf O O Hf O O Hf O O O O O Hf Hf O O Hf O O Hf O O Hf Hf O O O O O O O O O O O Hf O O O O Al Al Al Al O O Na O O O Na Na O Na O", "tags": "0001100000110101011101100110010111110111010011111000110111100100101010101212122222122221221121121121212111221112112121221122122221112112112111221111111111111111", "positions_angstrom": [[0.76, 0.581, 5.769], [4.452, 4.374, 7.935], [8.65, 3.185, 6.658], [4.18, 2.518, 10.827], [9.66, 4.423, 10.447], [4.683, 7.5, 6.468], [5.706, 1.906, 5.861], [0.191, 9.733, 6.475], [2.17, 0.05, 5.116], [8.631, 1.666, 6.069], [6.064, 6.977, 10.313], [4.486, 7.23, 10.11], [9.533, 9.768, 7.618], [10.042, 3.841, 13.334], [4.379, 6.017, 5.855], [10.372, 3.026, 10.91], [1.183, 1.844, 6.694], [1.496, 0.133, 10.83], [8.117, 4.229, 10.972], [7.56, 0.789, 13.258], [5.341, 3.475, 5.596], [5.638, 10.243, 9.452], [6.652, 4.246, 11.735], [3.704, 10.429, 7.371], [3.813, 7.754, 7.824], [4.428, 9.363, 11.774], [10.533, 5.72, 10.844], [9.352, 4.511, 7.262], [2.787, 3.875, 5.958], [10.29, 5.25, 14.113], [4.206, 8.718, 5.478], [10.137, 2.505, 12.434], [10.239, 9.911, 9.061], [6.587, 4.22, 13.291], [0.875, 1.595, 12.904], [6.643, 1.471, 14.371], [7.197, 1.58, 5.318], [6.676, 8.314, 10.986], [3.161, 4.426, 9.0], [6.073, 5.708, 11.289], [8.646, 0.603, 7.311], [3.523, 3.966, 10.499], [1.56, 3.396, 6.905], [2.054, 3.38, 8.451], [3.148, 7.368, 9.218], [2.216, 6.79, 16.637], [0.674, 6.958, 11.746], [2.076, 0.673, 12.264], [2.016, 8.503, 9.394], [7.62, 7.162, 7.617], [9.89, 1.242, 5.075], [4.726, 0.668, 8.401], [5.802, 9.694, 11.063], [3.369, 1.732, 12.009], [8.622, 8.436, 7.614], [0.832, 9.336, 10.133], [7.027, 6.693, 9.041], [4.005, 1.636, 9.48], [5.761, 2.943, 11.103], [9.582, 4.357, 8.858], [0.354, 4.46, 6.626], [10.519, 8.333, 11.124], [4.675, 0.869, 5.141], [4.265, 4.461, 6.31], [8.647, 1.84, 12.488], [3.661, 10.243, 5.746], [2.492, 5.894, 9.061], [8.454, 5.859, 7.033], [2.249, 7.289, 11.824], [5.608, 1.663, 7.478], [6.755, 0.255, 11.873], [6.298, 7.531, 6.73], [4.91, 4.927, 18.8], [6.661, 1.386, 22.633], [7.313, 6.37, 16.95], [5.223, 1.385, 21.108], [6.189, 1.372, 17.275], [10.479, 4.88, 21.103], [6.336, 10.134, 20.821], [9.106, 4.879, 22.572], [3.81, 6.64, 20.628], [10.473, 1.384, 21.105], [9.983, -0.066, 16.803], [5.221, 8.386, 21.113], [3.808, 10.138, 20.625], [7.809, 10.133, 22.206], [9.068, 3.125, 20.62], [3.518, 6.754, 18.522], [7.811, 6.632, 22.206], [7.812, 3.13, 22.204], [2.383, 8.364, 18.718], [7.563, 4.757, 18.844], [3.85, 8.39, 22.585], [0.886, 4.766, 17.168], [7.637, 1.377, 18.734], [9.062, 6.635, 20.621], [3.556, 10.087, 18.492], [8.825, 10.169, 18.513], [1.409, 8.385, 22.633], [10.152, 4.811, 18.982], [2.559, 6.635, 22.21], [8.736, 3.13, 18.506], [6.344, 3.133, 20.812], [10.26, 8.56, 18.826], [9.942, 6.419, 17.111], [3.5, 3.114, 18.468], [1.095, 3.132, 20.812], [6.667, 4.881, 22.633], [0.954, 1.39, 17.376], [7.522, 10.262, 16.795], [10.099, 3.074, 17.006], [2.56, 3.132, 22.207], [7.323, 3.157, 16.87], [2.411, 4.971, 18.55], [1.088, 6.634, 20.82], [7.717, 8.367, 18.559], [1.086, 10.136, 20.819], [8.63, 6.419, 18.633], [2.556, 10.136, 22.209], [9.102, 8.384, 22.576], [4.975, 8.411, 19.014], [6.273, 8.485, 17.125], [3.852, 1.385, 22.582], [3.817, 3.131, 20.624], [6.013, 4.729, 17.111], [6.336, 6.635, 20.822], [1.415, 4.882, 22.633], [10.473, 8.385, 21.105], [5.228, 4.882, 21.109], [0.161, 6.538, 13.212], [4.967, 1.361, 18.959], [7.432, 8.217, 15.398], [9.058, 10.135, 20.619], [4.83, 2.904, 16.958], [2.428, 1.346, 18.79], [6.662, 8.384, 22.636], [2.095, 3.034, 16.959], [0.936, 4.967, 15.184], [1.409, 1.388, 22.634], [10.21, 1.342, 18.984], [0.863, 8.446, 17.114], [3.898, 7.515, 14.089], [3.855, 4.883, 22.578], [9.102, 1.379, 22.578], [4.771, 5.155, 15.549], [3.708, 6.594, 15.517], [3.252, 8.466, 12.777], [8.701, 6.957, 15.768], [8.705, 9.614, 15.474], [8.595, 10.245, 13.893], [8.833, 5.582, 14.732], [8.063, 3.338, 14.689], [2.033, 10.123, 16.96], [9.935, 8.296, 15.594], [4.688, 7.223, 16.889], [7.759, 1.686, 10.23], [6.103, 6.435, 13.761], [4.985, 10.148, 17.013], [4.929, 3.035, 14.313], [2.359, 9.938, 13.225]]}, "run_times": ["melt and quench of 2 cells with the learned potential PET-MAD, 64 runs (160 atoms): 2,497 to 6,176 s each on 4 vCPUs (AMD EPYC, Intel Xeon).", "r²SCAN relaxation, 125 runs (160 atoms): 102 to 936 s each on 16 vCPUs (AMD EPYC, Intel Xeon).", "HSE06 single point, 4 runs (160 atoms): 386 to 855 s each on 16 vCPUs (AMD EPYC, Intel Xeon)."]}